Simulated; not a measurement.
{"formula": "Pt5AgGe", "space_group": "P4/mmm", "property": "optical response and colour of a metal", "method": {"name": "r²SCAN", "program": "dft", "known_error": "In our tests on 21 metals, its reflectance near 633 nm missed the measured one by 4 percentage points in the median, but by 19 to 28 in copper, TiN and AuAl₂, and in an earlier test by 38 in VN."}, "notes": ["The spectrum is that of independent particles, without local fields or spin–orbit coupling. The free electrons' damping isn't calculated, but taken as 0.1 eV. The transitions between bands are smeared by 0.1 eV, and their lifetimes, which would smooth peaks and dips, are left out.", "A reflectance is a flat surface's at normal incidence, and the colour is that of its mirror reflection in daylight. They and ε are means over polarisations. The film is free-standing and has that mean ε, and the sunlight is AM1.5G. The sphere is far smaller than the wavelength, and a value for a range is a mean over photon energy.", "The lowest plasmon is taken as the first energy at which ε₁ rises through zero with an ε₂ under 2, or under 5 if that zero is sharp. The strongest peak of energy loss can lie far higher. Over 8 eV ε₁ often grazes zero, so the plasmon can be many eV wide, and another zero could have counted. Its energy hasn't been tested against measurement."], "values": {"unscreened_plasma_energy_of_free_electrons_eV": 5.91, "least_unscreened_plasma_energy_over_polarisations_eV": 5.66, "polarisation_of_plasmon_and_onset": "none, as they are those of the mean ε", "lowest_plasmon_eV": 22.67, "interband_onset_eV": null, "reflectance_percent": {"450 nm": 57, "550 nm": 65, "633 nm": 68, "650 nm": 68}, "permittivity_at_633_nm": {"ε1": -13, "ε2": 22}, "interband_ε2": {"0.5 eV": 84, "0.75 eV": 56, "1 eV": 37, "1.25 eV": 29, "1.5 eV": 28, "2 eV": 20, "3 eV": 12, "5 eV": 5.9}, "plasmonic_quality_−ε1/ε2_at_633_nm": 0.61, "colour_CIELAB": {"L*": 84, "a*": 0, "b*": 7, "C*": 7}, "sunlight_absorbed_by_an_opaque_piece_percent": 30, "daylight_through_a_10_nm_film_percent": 23, "width_of_hyperbolic_range_eV": 0.0, "absorption_of_a_small_sphere_in_water_um2_per_um3": {"400 to 700 nm": 17, "700 to 1350 nm": 3.9}, "mean_interband_ε2_from_800_to_2500_nm": 43}, "structure": {"cell": {"a": 3.931, "c": 7.296}, "sites": [["Pt", "1a", 0, 0, 0], ["Pt", "4i", 0, 0.5, 0.2841], ["Ag", "1c", 0.5, 0.5, 0], ["Ge", "1b", 0, 0, 0.5]], "relaxed_in": "r²SCAN", "starting_structure": "a calculated one from the Alexandria database"}, "ground_state": {"method": "r²SCAN", "program": "dft", "energy_above_hull_meV_per_atom": 46, "magnetic_order": "none"}, "notes_on_the_results": {"notes": ["The free electrons' plasma energy is 5.91 eV (6.0 across c and 5.7 along c). The mean ε₁ first rises through zero at 5.74 eV, but with an ε₂ of 4.9 that is too damped to count as a plasmon. With such a loss a zero counts only if its width is under a fifth of its energy, and this one's width is 3.45 eV. The lowest zero that is sharp, or has little loss, is the plasmon at 22.67 eV.", "The mean ε₂ of the transitions between bands is already over 1 at 0.3 eV, the lowest energy that is looked at, so no onset is given. A clear window, in which it stays under 1 just above the plasmon, is looked for only where the plasmon lies under 5 eV.", "At 633 nm, depending on the polarisation, it reflects 69% across c and 67% along c, a contrast of 2 points.", "The absorption of a small sphere of it in water has no strong, clear peak between 0.5 and 5 eV, but rises to 78 μm² per μm³ by 5 eV. The sphere's plasmon needs ε₁ near −3.5 and a small ε₂.", "From 6.22 eV to 7.37 eV, ε₁ is negative for one polarisation and positive for another, and that is the widest of several such stretches. But to count as hyperbolic it has to be larger in size than ε₂ in both, and no such range is 0.05 eV wide. Within that stretch it comes nearest at 7.12 eV, where ε is −0.27 + 4.7i across c and 0.71 + 5.8i along c."]}, "run_times": {"this_property": ["r²SCAN single point with independent-particle optics (7 atoms, 512 k-points, 123 bands, k·p interpolation between the k-points): 2.5 min on 4 vCPUs (Intel Xeon)."]}}